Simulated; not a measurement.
{"series": "the reactions of one bond (at Si174–O246, one of the stack's own Si–O bonds) in a stack of nitrided SiO₂ on 4H-SiC(11-20), by the reagent", "what_changes": "the reagent", "about": "These values are gathered from the members' own records, and the series may have further members that aren't given here. A pair of members is compared in the methods that have both. The methods disagree on it if two put it in opposite orders, each by more than any stated margin, and it's otherwise too close to tell if one is within that margin. Signs are counted likewise. A percentage is null where the mean size is within the margin. Agreement between methods doesn't show that they're right.", "quantities": [{"quantity": "the barrier from the start, in eV", "methods_and_checks": ["Plane-wave PAW DFT, with waves that fade out about a cutoff of 510 eV and end at 561, the one k-point (¼, ¼, ¼) and 0.01 eV of Gaussian smearing. A learned potential proposed each route, and r²SCAN and HSE06 each relaxed its ends and its elastic band, unless a member's note says otherwise. The other hybrids are single points on HSE06's path, and the other functionals on r²SCAN's. Each member has its own lowest route, so the partner atoms can differ, as well as what the series changes. A route has a start and an end. Each is this route's own local minimum, with the reactants or the products side by side, and their lowest form can lie well under it. Against 10 measured activation energies of H₂'s reaction with dangling bonds and of the H's loss, with zero-point terms, HSE06 was 0.35 eV off on average (16% of their size). That missed our marks, but beat predicting no change between like cases. The others' mean misses were: HISS 0.36 eV (17%), r²SCAN 0.39 eV (18%). At the Si and Ge of a channel, its barriers counted from H₂ in the gas were on average 0.33 eV too low (21%), and its energies to free an H atom 0.48 eV too high (18%). Some of the measured barriers count from H₂ dissolved in the oxide, which could move that first error by 0.1 eV (6%) either way. Those are all in Si, SiGe, SiC or SiO₂, and no other material's, passivant's or step's energy was checked."], "members": [{"member": "HF", "note": "The step is Si–O + HF → Si–F + H–O. In HSE06 and r²SCAN the program warned that an end may lie above its minimum, which would make the barrier from it too low. In HSE06 the path dips at least 0.06 eV under its end on that side of the top, so the barrier from that dip is higher.", "HSE06": 1.11, "HISS": 1.18, "r²SCAN": 1.11, "r²SCAN+rVV10": 1.11, "RPBE": 1.05}, {"member": "H₂", "note": "The step is Si–O + H₂ → Si–H + H–O.", "HSE06": 2.41, "HISS": 2.62, "r²SCAN": 2.46, "r²SCAN+rVV10": 2.45, "RPBE": 2.29}, {"member": "H₂O", "note": "The step is Si–O + H₂O → Si–OH + H–O. In HSE06 and r²SCAN an atom over 5 Å away moves by over 0.4 Å between the ends, so the energies may include a change in the stack itself.", "HSE06": 1.28, "HISS": 1.48, "r²SCAN": 1.25, "r²SCAN+rVV10": 1.23, "RPBE": 1.01}], "agreement": {"margin": 0.05, "all methods": {"on_each_member's_sign": {"agree": 3, "disagree": 0}, "on_each_pair's_order": {"agree": 2, "disagree": 0, "too_close_to_tell": 1}}, "HISS against HSE06": {"on_each_member's_sign": {"agree": 3, "disagree": 0}, "on_each_pair's_order": {"agree": 3, "disagree": 0}, "mean_difference": 0.16, "mean_absolute_difference_as_percent_of_the_mean_size": 10.0, "mean_absolute_difference_in_changes_between_members_as_percent_of_their_mean_size": 10.8}, "r²SCAN against HSE06": {"on_each_member's_sign": {"agree": 3, "disagree": 0}, "on_each_pair's_order": {"agree": 3, "disagree": 0}, "mean_difference": 0.00667, "mean_absolute_difference_as_percent_of_the_mean_size": 1.7, "mean_absolute_difference_in_changes_between_members_as_percent_of_their_mean_size": 6.2}, "r²SCAN+rVV10 against HSE06": {"on_each_member's_sign": {"agree": 3, "disagree": 0}, "on_each_pair's_order": {"agree": 3, "disagree": 0}, "mean_difference": -0.00333, "mean_absolute_difference_as_percent_of_the_mean_size": 1.9, "mean_absolute_difference_in_changes_between_members_as_percent_of_their_mean_size": 6.9}, "RPBE against HSE06": {"on_each_member's_sign": {"agree": 3, "disagree": 0}, "on_each_pair's_order": {"agree": 2, "disagree": 0, "too_close_to_tell": 1}, "mean_difference": -0.15, "mean_absolute_difference_as_percent_of_the_mean_size": 9.4, "mean_absolute_difference_in_changes_between_members_as_percent_of_their_mean_size": 16.2}}}, {"quantity": "the reverse barrier, in eV", "methods_and_checks": ["Plane-wave PAW DFT, with waves that fade out about a cutoff of 510 eV and end at 561, the one k-point (¼, ¼, ¼) and 0.01 eV of Gaussian smearing. A learned potential proposed each route, and r²SCAN and HSE06 each relaxed its ends and its elastic band, unless a member's note says otherwise. The other hybrids are single points on HSE06's path, and the other functionals on r²SCAN's. Each member has its own lowest route, so the partner atoms can differ, as well as what the series changes. A route has a start and an end. Each is this route's own local minimum, with the reactants or the products side by side, and their lowest form can lie well under it. Against 10 measured activation energies of H₂'s reaction with dangling bonds and of the H's loss, with zero-point terms, HSE06 was 0.35 eV off on average (16% of their size). That missed our marks, but beat predicting no change between like cases. The others' mean misses were: HISS 0.36 eV (17%), r²SCAN 0.39 eV (18%). At the Si and Ge of a channel, its barriers counted from H₂ in the gas were on average 0.33 eV too low (21%), and its energies to free an H atom 0.48 eV too high (18%). Some of the measured barriers count from H₂ dissolved in the oxide, which could move that first error by 0.1 eV (6%) either way. Those are all in Si, SiGe, SiC or SiO₂, and no other material's, passivant's or step's energy was checked."], "members": [{"member": "HF", "note": "The step is Si–O + HF → Si–F + H–O. In HSE06 and r²SCAN the program warned that an end may lie above its minimum, which would make the barrier from it too low. In HSE06 the path dips at least 0.06 eV under its end on that side of the top, so the barrier from that dip is higher.", "HSE06": 0.15, "HISS": 0.19, "r²SCAN": 0.17, "r²SCAN+rVV10": 0.17, "RPBE": 0.12}, {"member": "H₂", "note": "The step is Si–O + H₂ → Si–H + H–O.", "HSE06": 0.6, "HISS": 0.73, "r²SCAN": 0.56, "r²SCAN+rVV10": 0.56, "RPBE": 0.48}, {"member": "H₂O", "note": "The step is Si–O + H₂O → Si–OH + H–O. In HSE06 and r²SCAN an atom over 5 Å away moves by over 0.4 Å between the ends, so the energies may include a change in the stack itself.", "HSE06": 0.28, "HISS": 0.33, "r²SCAN": 0.3, "r²SCAN+rVV10": 0.3, "RPBE": 0.28}], "agreement": {"margin": 0.05, "all methods": {"on_each_member's_sign": {"agree": 3, "disagree": 0}, "on_each_pair's_order": {"agree": 3, "disagree": 0}}, "HISS against HSE06": {"on_each_member's_sign": {"agree": 3, "disagree": 0}, "on_each_pair's_order": {"agree": 3, "disagree": 0}, "mean_difference": 0.0733, "mean_absolute_difference_as_percent_of_the_mean_size": 21.4, "mean_absolute_difference_in_changes_between_members_as_percent_of_their_mean_size": 20.0}, "r²SCAN against HSE06": {"on_each_member's_sign": {"agree": 3, "disagree": 0}, "on_each_pair's_order": {"agree": 3, "disagree": 0}, "mean_difference": 0.0, "mean_absolute_difference_as_percent_of_the_mean_size": 7.8, "mean_absolute_difference_in_changes_between_members_as_percent_of_their_mean_size": 13.3}, "r²SCAN+rVV10 against HSE06": {"on_each_member's_sign": {"agree": 3, "disagree": 0}, "on_each_pair's_order": {"agree": 3, "disagree": 0}, "mean_difference": 0.0, "mean_absolute_difference_as_percent_of_the_mean_size": 7.8, "mean_absolute_difference_in_changes_between_members_as_percent_of_their_mean_size": 13.3}, "RPBE against HSE06": {"on_each_member's_sign": {"agree": 3, "disagree": 0}, "on_each_pair's_order": {"agree": 3, "disagree": 0}, "mean_difference": -0.05, "mean_absolute_difference_as_percent_of_the_mean_size": 14.6, "mean_absolute_difference_in_changes_between_members_as_percent_of_their_mean_size": 26.7}}}, {"quantity": "the reaction energy, in eV", "methods_and_checks": ["Plane-wave PAW DFT, with waves that fade out about a cutoff of 510 eV and end at 561, the one k-point (¼, ¼, ¼) and 0.01 eV of Gaussian smearing. A learned potential proposed each route, and r²SCAN and HSE06 each relaxed its ends and its elastic band, unless a member's note says otherwise. The other hybrids are single points on HSE06's path, and the other functionals on r²SCAN's. Each member has its own lowest route, so the partner atoms can differ, as well as what the series changes. A route has a start and an end. Each is this route's own local minimum, with the reactants or the products side by side, and their lowest form can lie well under it. Against 10 measured activation energies of H₂'s reaction with dangling bonds and of the H's loss, with zero-point terms, HSE06 was 0.35 eV off on average (16% of their size). That missed our marks, but beat predicting no change between like cases. The others' mean misses were: HISS 0.36 eV (17%), r²SCAN 0.39 eV (18%). At the Si and Ge of a channel, its barriers counted from H₂ in the gas were on average 0.33 eV too low (21%), and its energies to free an H atom 0.48 eV too high (18%). Some of the measured barriers count from H₂ dissolved in the oxide, which could move that first error by 0.1 eV (6%) either way. Those are all in Si, SiGe, SiC or SiO₂, and no other material's, passivant's or step's energy was checked."], "members": [{"member": "HF", "note": "The step is Si–O + HF → Si–F + H–O. In HSE06 and r²SCAN the program warned that an end may lie above its minimum, which would make the barrier from it too low. In HSE06 the path dips at least 0.06 eV under its end on that side of the top, so the barrier from that dip is higher.", "HSE06": 0.96, "HISS": 0.99, "r²SCAN": 0.94, "r²SCAN+rVV10": 0.95, "RPBE": 0.94}, {"member": "H₂", "note": "The step is Si–O + H₂ → Si–H + H–O.", "HSE06": 1.81, "HISS": 1.88, "r²SCAN": 1.89, "r²SCAN+rVV10": 1.89, "RPBE": 1.81}, {"member": "H₂O", "note": "The step is Si–O + H₂O → Si–OH + H–O. In HSE06 and r²SCAN an atom over 5 Å away moves by over 0.4 Å between the ends, so the energies may include a change in the stack itself.", "HSE06": 1.0, "HISS": 1.14, "r²SCAN": 0.95, "r²SCAN+rVV10": 0.93, "RPBE": 0.73}], "agreement": {"margin": 0.05, "all methods": {"on_each_member's_sign": {"agree": 3, "disagree": 0}, "on_each_pair's_order": {"agree": 2, "disagree": 1}}, "HISS against HSE06": {"on_each_member's_sign": {"agree": 3, "disagree": 0}, "on_each_pair's_order": {"agree": 2, "disagree": 0, "too_close_to_tell": 1}, "mean_difference": 0.08, "mean_absolute_difference_as_percent_of_the_mean_size": 6.4, "mean_absolute_difference_in_changes_between_members_as_percent_of_their_mean_size": 12.9}, "r²SCAN against HSE06": {"on_each_member's_sign": {"agree": 3, "disagree": 0}, "on_each_pair's_order": {"agree": 2, "disagree": 0, "too_close_to_tell": 1}, "mean_difference": 0.00333, "mean_absolute_difference_as_percent_of_the_mean_size": 4.0, "mean_absolute_difference_in_changes_between_members_as_percent_of_their_mean_size": 15.3}, "r²SCAN+rVV10 against HSE06": {"on_each_member's_sign": {"agree": 3, "disagree": 0}, "on_each_pair's_order": {"agree": 2, "disagree": 0, "too_close_to_tell": 1}, "mean_difference": 0.0, "mean_absolute_difference_as_percent_of_the_mean_size": 4.2, "mean_absolute_difference_in_changes_between_members_as_percent_of_their_mean_size": 17.6}, "RPBE against HSE06": {"on_each_member's_sign": {"agree": 3, "disagree": 0}, "on_each_pair's_order": {"agree": 2, "disagree": 0, "too_close_to_tell": 1}, "mean_difference": -0.0967, "mean_absolute_difference_as_percent_of_the_mean_size": 7.7, "mean_absolute_difference_in_changes_between_members_as_percent_of_their_mean_size": 31.8}}}, {"quantity": "the top's height over the separated reactants, with the site neutral, any molecule in the gas and any carrier at the band edge of 4H-SiC, in eV", "methods_and_checks": ["Plane-wave PAW DFT, with waves that fade out about a cutoff of 510 eV and end at 561, the one k-point (¼, ¼, ¼) and 0.01 eV of Gaussian smearing. A learned potential proposed each route, and r²SCAN and HSE06 each relaxed its ends and its elastic band, unless a member's note says otherwise. The other hybrids are single points on HSE06's path, and the other functionals on r²SCAN's. Each member has its own lowest route, so the partner atoms can differ, as well as what the series changes. A route has a start and an end. Each is this route's own local minimum, with the reactants or the products side by side, and their lowest form can lie well under it. Against 10 measured activation energies of H₂'s reaction with dangling bonds and of the H's loss, with zero-point terms, HSE06 was 0.35 eV off on average (16% of their size). That missed our marks, but beat predicting no change between like cases. The others' mean misses were: HISS 0.36 eV (17%), r²SCAN 0.39 eV (18%). At the Si and Ge of a channel, its barriers counted from H₂ in the gas were on average 0.33 eV too low (21%), and its energies to free an H atom 0.48 eV too high (18%). Some of the measured barriers count from H₂ dissolved in the oxide, which could move that first error by 0.1 eV (6%) either way. Those are all in Si, SiGe, SiC or SiO₂, and no other material's, passivant's or step's energy was checked."], "members": [{"member": "HF", "note": "The step is Si–O + HF → Si–F + H–O. In HSE06 and r²SCAN the program warned that an end may lie above its minimum, which would make the barrier from it too low. In HSE06 the path dips at least 0.06 eV under its end on that side of the top, so the barrier from that dip is higher.", "HSE06": 1.28, "HISS": 1.31, "r²SCAN": 1.04, "r²SCAN+rVV10": 0.85, "RPBE": 1.6}, {"member": "H₂", "note": "The step is Si–O + H₂ → Si–H + H–O.", "HSE06": 2.71, "HISS": 2.87, "r²SCAN": 2.67, "r²SCAN+rVV10": 2.55, "RPBE": 2.85}, {"member": "H₂O", "note": "The step is Si–O + H₂O → Si–OH + H–O. In HSE06 and r²SCAN an atom over 5 Å away moves by over 0.4 Å between the ends, so the energies may include a change in the stack itself.", "HSE06": 2.21, "HISS": 2.3, "r²SCAN": 1.91, "r²SCAN+rVV10": 1.66, "RPBE": 2.58}], "agreement": {"margin": 0.05, "all methods": {"on_each_member's_sign": {"agree": 3, "disagree": 0}, "on_each_pair's_order": {"agree": 3, "disagree": 0}}, "HISS against HSE06": {"on_each_member's_sign": {"agree": 3, "disagree": 0}, "on_each_pair's_order": {"agree": 3, "disagree": 0}, "mean_difference": 0.0933, "mean_absolute_difference_as_percent_of_the_mean_size": 4.5, "mean_absolute_difference_in_changes_between_members_as_percent_of_their_mean_size": 9.1}, "r²SCAN against HSE06": {"on_each_member's_sign": {"agree": 3, "disagree": 0}, "on_each_pair's_order": {"agree": 3, "disagree": 0}, "mean_difference": -0.193, "mean_absolute_difference_as_percent_of_the_mean_size": 9.4, "mean_absolute_difference_in_changes_between_members_as_percent_of_their_mean_size": 18.2}, "r²SCAN+rVV10 against HSE06": {"on_each_member's_sign": {"agree": 3, "disagree": 0}, "on_each_pair's_order": {"agree": 3, "disagree": 0}, "mean_difference": -0.38, "mean_absolute_difference_as_percent_of_the_mean_size": 18.4, "mean_absolute_difference_in_changes_between_members_as_percent_of_their_mean_size": 27.3}, "RPBE against HSE06": {"on_each_member's_sign": {"agree": 3, "disagree": 0}, "on_each_pair's_order": {"agree": 3, "disagree": 0}, "mean_difference": 0.277, "mean_absolute_difference_as_percent_of_the_mean_size": 13.4, "mean_absolute_difference_in_changes_between_members_as_percent_of_their_mean_size": 16.1}}}]}